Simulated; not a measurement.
{"material": "CaSi on ZnTe(110)", "family": "semiconductors under one contact", "design": {"semiconductor": "ZnTe", "face": "(110)", "contact": "CaSi"}, "name": "CaSi on ZnTe(110)", "semiconductor": "ZnTe", "semiconductor_face": "(110)", "contact": "CaSi", "contact_structure": "CrB type", "contact_space_group": "Cmcm", "spin": "none, so any magnetic order is left out", "terminating_element": null, "segregated_element": null, "method": "Periodic cells of alternating semiconductor and contact, each with two interfaces and its own orientation of the contact, which takes the strain. The learned potential PET-MAD chose each cell's endings and arrangement. Our DFT code then relaxed all but the semiconductor's middle in r²SCAN (PAW, 480 eV). A barrier joins r²SCAN's Fermi level to the bulk's HSE06 band edges through the electrostatic potential in that middle, with spin–orbit coupling in the valence edge. It and the interface energy are means of the cell's two interfaces. The interface energy is against the bulk semiconductor and the strained contact, whose strain energy is the learned potential's, at the chemical potentials given, which are in the middle of any range that is left free, and against the pure element for any added atoms. That with no reservoir has each cell at the potentials that favour it least, of those that the two crystals allow. A relaxation has settled once its forces are under 0.12 eV/Å and the next step promises under 0.03 eV, or once they are under 0.35 eV/Å and two steps have gained under 0.03 eV.", "check_against_measurements": {"summary": "The calculated electron barriers were compared with 84 published values, for cleanly laid metals and a few silicides on 16 semiconductors, and their difference between two semiconductors under one contact was 0.42 eV off (root mean square), or 0.38 eV without two partly finished cases. Diamond, SiC, GaN and ZnO were then set aside, as their barriers had been 0.6 to 1.2 eV off in separate checks of changing the contact, and on the other eleven it was 0.30 eV off, against 0.58 eV for predicting none, with barriers that were 0.16 eV too low on average, and nearly 0.4 eV on ZnS, ZnTe and CdTe. The difference between two contacts on one III–V crystal was worse than predicting none, and so was that between two nitrides or other such compounds on Si or Ge. On Ge, counting a later comparison, six of the seven contacts that were calculated under 0.35 eV measure 0.49 to 0.60. The ordered alloys, InAs, GaSb, AlSb, AlP, BP, BAs, BeTe, CdSe, the polar faces of CdS, compound contacts on any of these but Si and Ge, hole barriers, interface energies and the effect of changing the face are unchecked.", "properties": {"electron barrier": {"bar": "missed, with an error in a change of 0.42 eV, against a bar of 0.40 and 1.50 for predicting no change, once two partly finished cases are counted", "least_change_taken_as_resolved": "0.45 eV"}}, "failed": {"a barrier's change between two contacts on one III–V crystal": "an error in a change of 0.22 eV, against a bar of 0.40 and 0.17 for predicting no change", "a barrier's change between two nitrides or other such compounds on Si or Ge": "an error in a change of 0.36 eV, against a bar of 0.40 and 0.26 for predicting no change"}}, "notes": ["every interface is clean and at 0 K; the search lets the outer 3 to 4 Å of each crystal mix, which for a reactive metal can take up most or all of the contact, as that may be only 11 Å thick", "the search is short and can miss the lowest arrangement, and the barriers have no image lowering or band bending", "the k-mesh is shifted to leave out the zone's centre, so states at a band's very edge aren't sampled; a negative barrier means that the Fermi level lies in the band, and its size is rough", "VASP supplied the band edges' small steps from the k-mesh to the true extrema, and the spin–orbit shift"], "caution": "Some of these results are doubtful; see the notes after them.", "electron_barrier_eV": 0.45, "hole_barrier_eV": 1.51, "hse06_band_gap_eV": 1.96, "interface_energy_J_per_m2": -1.0, "interface_energy_with_no_reservoir_J_per_m2": -0.19, "values_are": "means over the cells", "cells_without_a_result": 0, "barrier_standard_error_eV": 0.11, "barrier_standard_error_is": "from these cells' scatter", "chemical_potentials_against_the_elements_eV": {"Zn": -0.57, "Te": -0.57, "Ca": -0.61, "Si": -0.61}, "cells": [{"contact_face": "(010)", "contact_strains_percent": [4.5, -4.9], "area_angstrom2": 105.8, "formula": "Ca37Si24Te48Zn43", "electron_barrier_eV": 0.34, "hole_barrier_eV": 1.62, "interface_energy_J_per_m2": -0.98, "rough_electron_barriers_at_the_semiconductors_upper_and_lower_faces_from_the_field_in_its_middle_eV": [0.47, 0.21], "depth_of_the_deepest_atom_whose_bonding_differs_from_the_bulks_angstrom": 4.5, "k_mesh": [4, 2, 1], "largest_force_eV_per_angstrom": 0.113, "relaxation_settled": true, "thickest_mixed_layer_angstrom": 3.7, "contact_atoms": 61, "contact_atoms_over_3.6_angstrom_from_the_semiconductors": 36, "structure_from_the_learned_potential": {"lattice_angstrom": [[8.647, 0.0, 0.0], [0.0, 12.229, 0.0], [0.072, 3.377, 39.701]], "species": ["Si", "Si", "Si", "Si", "Si", "Si", "Ca", "Ca", "Ca", "Ca", "Ca", "Ca", "Te", "Ca", "Ca", "Te", "Te", "Ca", "Te", "Te", "Ca", "Ca", "Ca", "Zn", "Zn", "Te", "Te", "Zn", "Te", "Zn", "Te", "Zn", "Te", "Te", "Zn", "Zn", "Zn", "Te", "Zn", "Te", "Te", "Te", "Te", "Te", "Zn", "Zn", "Zn", "Zn", "Te", "Te", "Te", "Te", "Zn", "Zn", "Zn", "Zn", "Te", "Te", "Te", "Te", "Zn", "Zn", "Zn", "Zn", "Te", "Te", "Te", "Te", "Zn", "Zn", "Zn", "Zn", "Te", "Te", "Te", "Te", "Zn", "Zn", "Zn", "Zn", "Te", "Te", "Te", "Te", "Zn", "Zn", "Zn", "Zn", "Zn", "Zn", "Te", "Te", "Te", "Zn", "Te", "Zn", "Zn", "Zn", "Te", "Te", "Ca", "Ca", "Te", "Te", "Zn", "Zn", "Te", "Te", "Te", "Zn", "Ca", "Ca", "Ca", "Ca", "Ca", "Zn", "Ca", "Ca", "Ca", "Ca", "Ca", "Ca", "Si", "Si", "Si", "Si", "Si", "Si", "Si", "Si", "Si", "Si", "Si", "Si", "Ca", "Ca", "Ca", "Ca", "Ca", "Ca", "Ca", "Ca", "Ca", "Ca", "Ca", "Ca", "Si", "Si", "Si", "Si", "Si", "Si"], "cartesian_positions_angstrom": [[4.322, 2.424, -16.85], [4.328, 6.499, -16.802], [-0.001, 6.499, -16.804], [0.007, 2.424, -16.849], [0.012, 10.574, -16.627], [4.312, 10.574, -16.622], [2.164, 4.45, -16.142], [6.487, 4.443, -16.094], [6.487, 0.48, -15.969], [2.166, 0.505, -15.874], [6.487, 8.451, -15.865], [2.162, 8.442, -15.861], [2.17, 4.315, -13.206], [0.092, 10.656, -13.072], [4.236, 10.653, -13.079], [6.486, 4.358, -13.117], [6.487, 0.431, -12.903], [0.034, 2.428, -12.189], [6.487, 8.513, -12.534], [2.162, 8.435, -12.532], [-0.009, 6.284, -12.318], [4.338, 6.288, -12.296], [4.302, 2.432, -12.169], [2.171, 0.432, -11.576], [2.164, 2.415, -9.918], [0.077, 10.93, -9.863], [4.247, 10.933, -9.867], [6.487, 9.448, -9.831], [0.14, 4.508, -9.677], [2.164, 9.343, -9.672], [4.184, 4.506, -9.671], [6.488, 3.527, -9.125], [6.484, 7.714, -7.733], [2.16, 7.665, -7.643], [-0.001, 6.14, -7.529], [4.326, 6.143, -7.526], [0.034, 12.224, -7.52], [6.487, 1.478, -7.552], [4.294, 12.225, -7.521], [2.163, 1.487, -7.451], [0.0, 10.701, -5.405], [0.0, 4.586, -5.405], [4.324, 10.701, -5.405], [4.324, 4.586, -5.405], [2.162, 3.057, -5.405], [2.162, 9.172, -5.405], [6.486, 3.057, -5.405], [6.486, 9.172, -5.405], [2.162, 1.529, -3.243], [2.162, 7.643, -3.243], [6.486, 1.529, -3.243], [6.486, 7.643, -3.243], [4.324, 6.115, -3.243], [4.324, 0.0, -3.243], [0.0, 6.115, -3.243], [0.0, 0.0, -3.243], [4.324, 4.586, -1.081], [4.324, 10.701, -1.081], [0.0, 4.586, -1.081], [0.0, 10.701, -1.081], [6.486, 9.172, -1.081], [6.486, 3.057, -1.081], [2.162, 9.172, -1.081], [2.162, 3.057, -1.081], [6.486, 7.643, 1.081], [6.486, 1.529, 1.081], [2.162, 7.643, 1.081], [2.162, 1.529, 1.081], [0.0, 0.0, 1.081], [0.0, 6.115, 1.081], [4.324, 0.0, 1.081], [4.324, 6.115, 1.081], [0.0, 10.701, 3.243], [0.0, 4.586, 3.243], [4.324, 10.701, 3.243], [4.324, 4.586, 3.243], [2.162, 3.057, 3.243], [2.162, 9.172, 3.243], [6.486, 3.057, 3.243], [6.486, 9.172, 3.243], [2.162, 1.529, 5.405], [2.162, 7.643, 5.405], [6.486, 1.529, 5.405], [6.486, 7.643, 5.405], [4.324, 6.115, 5.405], [4.324, 0.0, 5.405], [0.0, 6.115, 5.405], [0.0, 0.0, 5.405], [2.181, 9.253, 7.375], [6.441, 9.246, 7.396], [8.617, 10.79, 7.595], [0.026, 4.532, 7.593], [4.332, 4.576, 7.613], [6.485, 3.021, 7.626], [4.317, 10.844, 7.665], [2.203, 2.967, 7.671], [0.015, 6.298, 9.503], [4.373, 6.305, 9.584], [2.178, 7.775, 9.569], [6.527, 7.824, 9.611], [2.013, 10.944, 9.962], [6.547, 11.052, 10.097], [6.479, 1.923, 10.125], [2.16, 1.812, 10.143], [4.392, 1.648, 11.878], [8.365, 0.828, 11.931], [4.342, 10.287, 12.238], [8.653, 5.738, 12.247], [4.384, 5.701, 12.269], [8.617, 10.559, 12.391], [2.123, 8.061, 12.711], [2.143, 3.59, 12.726], [6.593, 8.113, 12.772], [6.598, 3.508, 12.81], [2.215, 12.186, 13.192], [6.957, 11.76, 13.724], [4.44, 1.711, 15.31], [0.031, 1.666, 15.345], [4.396, 5.798, 15.356], [4.41, 9.919, 15.389], [0.071, 5.801, 15.359], [0.086, 9.887, 15.407], [2.229, 3.722, 16.022], [2.242, 7.859, 16.06], [6.556, 7.855, 16.068], [6.562, 3.743, 16.063], [2.252, 11.936, 16.171], [6.53, 11.921, 16.193], [6.556, 5.788, 17.519], [2.237, 5.79, 17.503], [6.562, 9.86, 17.585], [2.251, 9.877, 17.578], [6.554, 1.755, 17.584], [2.24, 1.745, 17.56], [4.393, 7.83, 18.296], [0.082, 7.828, 18.296], [4.393, 11.942, 18.371], [0.081, 11.939, 18.362], [4.385, 3.756, 18.307], [0.085, 3.755, 18.308], [6.56, 5.772, 20.691], [2.237, 5.773, 20.686], [6.56, 9.906, 20.726], [2.238, 9.905, 20.723], [6.56, 1.723, 20.805], [2.237, 1.725, 20.802], [4.403, 7.842, 21.392], [0.072, 7.842, 21.393], [4.395, 11.947, 21.551], [0.078, 11.946, 21.546], [4.384, 3.73, 21.513], [0.089, 3.73, 21.512]]}, "structure_relaxed_in_r2scan": {"lattice_angstrom": [[8.647, 0.0, 0.0], [0.0, 12.229, 0.0], [0.076, 3.384, 39.608]], "species": ["Si", "Si", "Si", "Si", "Si", "Si", "Ca", "Ca", "Ca", "Ca", "Ca", "Ca", "Te", "Ca", "Ca", "Te", "Te", "Ca", "Te", "Te", "Ca", "Ca", "Ca", "Zn", "Zn", "Te", "Te", "Zn", "Te", "Zn", "Te", "Zn", "Te", "Te", "Zn", "Zn", "Zn", "Te", "Zn", "Te", "Te", "Te", "Te", "Te", "Zn", "Zn", "Zn", "Zn", "Te", "Te", "Te", "Te", "Zn", "Zn", "Zn", "Zn", "Te", "Te", "Te", "Te", "Zn", "Zn", "Zn", "Zn", "Te", "Te", "Te", "Te", "Zn", "Zn", "Zn", "Zn", "Te", "Te", "Te", "Te", "Zn", "Zn", "Zn", "Zn", "Te", "Te", "Te", "Te", "Zn", "Zn", "Zn", "Zn", "Zn", "Zn", "Te", "Te", "Te", "Zn", "Te", "Zn", "Zn", "Zn", "Te", "Te", "Ca", "Ca", "Te", "Te", "Zn", "Zn", "Te", "Te", "Te", "Zn", "Ca", "Ca", "Ca", "Ca", "Ca", "Zn", "Ca", "Ca", "Ca", "Ca", "Ca", "Ca", "Si", "Si", "Si", "Si", "Si", "Si", "Si", "Si", "Si", "Si", "Si", "Si", "Ca", "Ca", "Ca", "Ca", "Ca", "Ca", "Ca", "Ca", "Ca", "Ca", "Ca", "Ca", "Si", "Si", "Si", "Si", "Si", "Si"], "cartesian_positions_angstrom": [[4.321, 2.421, -16.794], [4.328, 6.502, -16.765], [-0.003, 6.501, -16.768], [0.006, 2.42, -16.807], [0.009, 10.567, -16.563], [4.316, 10.567, -16.558], [2.161, 4.452, -16.123], [6.487, 4.446, -16.074], [6.488, 0.481, -15.925], [2.162, 0.498, -15.876], [6.487, 8.452, -15.856], [2.162, 8.433, -15.85], [2.163, 4.38, -13.183], [0.06, 10.645, -13.154], [4.267, 10.645, -13.16], [6.488, 4.37, -13.097], [6.488, 0.421, -12.834], [0.049, 2.425, -12.359], [6.486, 8.524, -12.474], [2.164, 8.483, -12.446], [-0.016, 6.312, -12.346], [4.343, 6.311, -12.344], [4.279, 2.425, -12.364], [2.166, 0.404, -11.635], [2.165, 2.427, -9.983], [0.064, 10.93, -9.846], [4.26, 10.931, -9.848], [6.485, 9.444, -9.819], [0.144, 4.507, -9.688], [2.162, 9.377, -9.677], [4.182, 4.507, -9.688], [6.487, 3.542, -9.134], [6.486, 7.703, -7.69], [2.162, 7.672, -7.637], [-0.005, 6.136, -7.56], [4.329, 6.138, -7.559], [0.042, 12.232, -7.546], [6.486, 1.487, -7.526], [4.282, 12.232, -7.546], [2.162, 1.513, -7.482], [0.0, 10.701, -5.405], [0.0, 4.586, -5.405], [4.324, 10.701, -5.405], [4.324, 4.586, -5.405], [2.162, 3.057, -5.405], [2.162, 9.172, -5.405], [6.486, 3.057, -5.405], [6.486, 9.172, -5.405], [2.162, 1.529, -3.243], [2.162, 7.643, -3.243], [6.486, 1.529, -3.243], [6.486, 7.643, -3.243], [4.324, 6.115, -3.243], [4.324, 0.0, -3.243], [0.0, 6.115, -3.243], [0.0, 0.0, -3.243], [4.324, 4.586, -1.081], [4.324, 10.701, -1.081], [0.0, 4.586, -1.081], [0.0, 10.701, -1.081], [6.486, 9.172, -1.081], [6.486, 3.057, -1.081], [2.162, 9.172, -1.081], [2.162, 3.057, -1.081], [6.486, 7.643, 1.081], [6.486, 1.529, 1.081], [2.162, 7.643, 1.081], [2.162, 1.529, 1.081], [0.0, 0.0, 1.081], [0.0, 6.115, 1.081], [4.324, 0.0, 1.081], [4.324, 6.115, 1.081], [0.0, 10.701, 3.243], [0.0, 4.586, 3.243], [4.324, 10.701, 3.243], [4.324, 4.586, 3.243], [2.162, 3.057, 3.243], [2.162, 9.172, 3.243], [6.486, 3.057, 3.243], [6.486, 9.172, 3.243], [2.162, 1.529, 5.405], [2.162, 7.643, 5.405], [6.486, 1.529, 5.405], [6.486, 7.643, 5.405], [4.324, 6.115, 5.405], [4.324, 0.0, 5.405], [0.0, 6.115, 5.405], [0.0, 0.0, 5.405], [2.18, 9.262, 7.382], [6.428, 9.255, 7.408], [8.612, 10.782, 7.575], [0.04, 4.543, 7.58], [4.346, 4.589, 7.594], [6.497, 3.025, 7.69], [4.313, 10.844, 7.648], [2.229, 2.968, 7.713], [0.005, 6.293, 9.53], [4.364, 6.304, 9.606], [2.167, 7.771, 9.548], [6.519, 7.818, 9.593], [1.938, 10.964, 10.034], [6.569, 11.07, 10.2], [6.527, 1.911, 10.145], [2.21, 1.8, 10.103], [4.451, 1.595, 11.923], [8.392, 0.849, 12.084], [4.293, 10.241, 12.197], [8.644, 5.719, 12.238], [4.381, 5.68, 12.262], [8.594, 10.516, 12.392], [2.077, 8.057, 12.727], [2.12, 3.541, 12.697], [6.608, 8.124, 12.782], [6.617, 3.471, 12.85], [2.242, 12.161, 13.244], [6.836, 11.826, 13.689], [4.452, 1.712, 15.322], [0.033, 1.669, 15.336], [4.392, 5.79, 15.363], [4.417, 9.922, 15.381], [0.078, 5.791, 15.374], [0.071, 9.894, 15.395], [2.232, 3.723, 16.045], [2.245, 7.848, 16.06], [6.554, 7.847, 16.071], [6.571, 3.742, 16.075], [2.254, 11.949, 16.197], [6.558, 11.913, 16.185], [6.559, 5.788, 17.509], [2.245, 5.793, 17.507], [6.551, 9.868, 17.572], [2.248, 9.877, 17.552], [6.548, 1.745, 17.575], [2.246, 1.754, 17.573], [4.4, 7.832, 18.283], [0.08, 7.832, 18.275], [4.402, 11.944, 18.35], [0.078, 11.942, 18.339], [4.394, 3.755, 18.298], [0.08, 3.751, 18.296], [6.559, 5.775, 20.661], [2.242, 5.776, 20.654], [6.561, 9.902, 20.683], [2.24, 9.898, 20.68], [6.56, 1.733, 20.769], [2.241, 1.731, 20.76], [4.404, 7.842, 21.371], [0.073, 7.846, 21.364], [4.395, 11.953, 21.529], [0.083, 11.952, 21.527], [4.387, 3.729, 21.514], [0.09, 3.727, 21.505]]}}, {"contact_face": "(010)", "contact_strains_percent": [5.8, -6.0], "area_angstrom2": 105.8, "formula": "Ca36Si24Te50Zn44", "electron_barrier_eV": 0.56, "hole_barrier_eV": 1.4, "interface_energy_J_per_m2": -1.02, "rough_electron_barriers_at_the_semiconductors_upper_and_lower_faces_from_the_field_in_its_middle_eV": [0.61, 0.51], "depth_of_the_deepest_atom_whose_bonding_differs_from_the_bulks_angstrom": 4.2, "k_mesh": [4, 2, 1], "largest_force_eV_per_angstrom": 0.062, "relaxation_settled": true, "thickest_mixed_layer_angstrom": 4.2, "contact_atoms": 60, "contact_atoms_over_3.6_angstrom_from_the_semiconductors": 32, "structure_from_the_learned_potential": {"lattice_angstrom": [[4.324, 6.115, 0.0], [-12.971, 6.115, 0.0], [-5.248, 1.049, 40.719]], "species": ["Si", "Si", "Si", "Si", "Si", "Si", "Ca", "Ca", "Ca", "Ca", "Ca", "Ca", "Zn", "Zn", "Te", "Te", "Te", "Te", "Ca", "Ca", "Zn", "Te", "Ca", "Ca", "Te", "Ca", "Ca", "Te", "Zn", "Te", "Zn", "Te", "Zn", "Te", "Te", "Te", "Zn", "Te", "Zn", "Te", "Zn", "Zn", "Te", "Te", "Te", "Te", "Zn", "Zn", "Zn", "Zn", "Te", "Te", "Te", "Te", "Zn", "Zn", "Zn", "Zn", "Te", "Te", "Te", "Te", "Zn", "Zn", "Zn", "Zn", "Te", "Te", "Te", "Te", "Zn", "Zn", "Zn", "Zn", "Te", "Te", "Te", "Te", "Zn", "Zn", "Zn", "Zn", "Te", "Te", "Te", "Te", "Zn", "Zn", "Zn", "Zn", "Zn", "Zn", "Te", "Zn", "Zn", "Te", "Te", "Te", "Zn", "Te", "Te", "Zn", "Te", "Te", "Ca", "Ca", "Ca", "Zn", "Ca", "Te", "Zn", "Ca", "Te", "Te", "Ca", "Te", "Zn", "Zn", "Ca", "Ca", "Ca", "Ca", "Ca", "Ca", "Si", "Si", "Si", "Si", "Si", "Si", "Si", "Si", "Si", "Si", "Si", "Si", "Ca", "Ca", "Ca", "Ca", "Ca", "Ca", "Ca", "Ca", "Ca", "Ca", "Ca", "Ca", "Si", "Si", "Si", "Si", "Si", "Si"], "cartesian_positions_angstrom": [[-6.976, 9.855, -17.264], [-3.368, 6.808, -17.251], [0.214, 3.817, -17.243], [2.386, 6.864, -17.224], [-5.482, 3.727, -17.185], [-9.093, 6.868, -17.097], [-2.613, 3.772, -16.403], [-12.035, 6.964, -16.307], [-9.893, 9.97, -16.271], [-3.988, 9.761, -16.244], [-0.522, 6.806, -16.247], [-6.198, 6.651, -16.125], [-6.883, 9.601, -14.897], [0.386, 3.557, -14.669], [-8.478, 11.42, -13.86], [-1.767, 5.229, -13.766], [-7.501, 5.092, -13.588], [-5.497, 8.14, -13.132], [-4.615, 4.245, -12.881], [1.94, 4.742, -12.219], [-3.116, 8.947, -12.193], [-3.172, 1.624, -12.02], [-0.071, 1.718, -11.992], [-6.112, 10.992, -11.878], [-9.942, 7.926, -11.864], [-1.614, 6.464, -10.951], [-7.173, 6.851, -10.75], [-8.701, 11.191, -9.923], [-6.577, 3.168, -9.92], [-4.374, 4.869, -9.826], [-2.473, 2.922, -9.746], [-0.002, 4.152, -9.736], [-10.337, 9.137, -9.546], [-8.73, 4.535, -9.444], [-2.096, 7.627, -7.738], [-6.494, 7.792, -7.713], [-0.006, 5.984, -7.586], [-2.254, 1.492, -7.564], [-0.001, 0.04, -7.544], [-10.747, 7.632, -7.488], [-4.403, 6.251, -7.453], [-8.523, 6.201, -7.407], [-8.647, 4.586, -5.405], [-4.324, 4.586, -5.405], [-8.647, 10.701, -5.405], [0.0, 4.586, -5.405], [-6.486, 9.172, -5.405], [-6.486, 3.057, -5.405], [2.162, 3.057, -5.405], [-2.162, 3.057, -5.405], [-6.486, 7.643, -3.243], [-2.162, 7.643, -3.243], [-10.809, 7.643, -3.243], [-2.162, 1.529, -3.243], [-8.647, 6.115, -3.243], [-4.324, 6.115, -3.243], [-12.971, 6.115, -3.243], [0.0, 6.115, -3.243], [-8.647, 4.586, -1.081], [-4.324, 4.586, -1.081], [-8.647, 10.701, -1.081], [0.0, 4.586, -1.081], [-6.486, 9.172, -1.081], [-6.486, 3.057, -1.081], [-10.809, 9.172, -1.081], [-2.162, 3.057, -1.081], [-6.486, 7.643, 1.081], [-2.162, 7.643, 1.081], [-10.809, 7.643, 1.081], [-2.162, 1.529, 1.081], [-8.647, 6.115, 1.081], [-4.324, 6.115, 1.081], [-12.971, 6.115, 1.081], [0.0, 6.115, 1.081], [-8.647, 4.586, 3.243], [-4.324, 4.586, 3.243], [-8.647, 10.701, 3.243], [0.0, 4.586, 3.243], [-6.486, 9.172, 3.243], [-6.486, 3.057, 3.243], [-10.809, 9.172, 3.243], [-2.162, 3.057, 3.243], [-6.486, 7.643, 5.405], [-2.162, 7.643, 5.405], [-10.809, 7.643, 5.405], [-2.162, 1.529, 5.405], [-8.647, 6.115, 5.405], [-4.324, 6.115, 5.405], [-12.971, 6.115, 5.405], [0.0, 6.115, 5.405], [-10.778, 9.205, 7.482], [-2.334, 3.066, 7.485], [-8.627, 10.713, 7.508], [-6.474, 3.076, 7.556], [-6.419, 9.155, 7.566], [-8.626, 4.607, 7.578], [-0.061, 4.568, 7.606], [-4.368, 4.682, 7.701], [-0.126, 6.68, 9.102], [-10.828, 7.822, 9.746], [-2.181, 1.61, 9.78], [-8.327, 12.076, 9.802], [-2.23, 7.818, 9.995], [-6.3, 8.038, 10.018], [-8.452, 5.885, 10.367], [-2.946, 4.793, 10.57], [2.182, 4.646, 10.864], [-7.585, 10.157, 11.096], [-0.17, 7.653, 12.394], [-0.455, 4.455, 12.574], [-5.289, 4.575, 12.717], [-11.746, 7.621, 12.84], [-9.9, 4.936, 12.969], [-8.909, 8.818, 13.068], [-5.822, 7.813, 13.111], [2.683, 6.678, 13.275], [-7.331, 4.748, 14.144], [-9.348, 10.814, 14.62], [0.657, 5.025, 15.637], [-4.893, 4.742, 15.777], [-2.744, 7.854, 15.826], [-1.432, 1.943, 15.957], [-6.437, 10.883, 15.918], [-8.617, 7.751, 15.922], [-11.498, 7.858, 16.603], [-5.696, 7.874, 16.505], [-7.865, 4.809, 16.645], [0.068, 7.888, 16.762], [-2.082, 4.859, 16.762], [-9.394, 10.923, 16.933], [-1.002, 6.37, 18.262], [-4.609, 9.336, 18.091], [-12.529, 6.401, 18.219], [-3.159, 3.31, 18.249], [-6.727, 6.346, 18.078], [-10.373, 9.222, 18.238], [-6.052, 3.297, 18.885], [-9.635, 6.282, 18.9], [-0.272, 3.343, 18.909], [-3.884, 6.342, 18.879], [-7.486, 9.36, 18.916], [1.863, 6.378, 18.956], [-1.004, 6.368, 21.372], [-4.623, 9.38, 21.322], [-12.524, 6.323, 21.392], [-3.165, 3.309, 21.366], [-6.776, 6.36, 21.298], [-10.376, 9.345, 21.362], [-6.065, 3.289, 21.984], [-9.636, 6.267, 21.995], [-0.279, 3.205, 22.023], [-3.891, 6.358, 21.99], [-7.49, 9.384, 22.003], [1.915, 6.361, 22.106]]}, "structure_relaxed_in_r2scan": {"lattice_angstrom": [[4.324, 6.115, 0.0], [-12.971, 6.115, 0.0], [-5.209, 1.079, 40.782]], "species": ["Si", "Si", "Si", "Si", "Si", "Si", "Ca", "Ca", "Ca", "Ca", "Ca", "Ca", "Zn", "Zn", "Te", "Te", "Te", "Te", "Ca", "Ca", "Zn", "Te", "Ca", "Ca", "Te", "Ca", "Ca", "Te", "Zn", "Te", "Zn", "Te", "Zn", "Te", "Te", "Te", "Zn", "Te", "Zn", "Te", "Zn", "Zn", "Te", "Te", "Te", "Te", "Zn", "Zn", "Zn", "Zn", "Te", "Te", "Te", "Te", "Zn", "Zn", "Zn", "Zn", "Te", "Te", "Te", "Te", "Zn", "Zn", "Zn", "Zn", "Te", "Te", "Te", "Te", "Zn", "Zn", "Zn", "Zn", "Te", "Te", "Te", "Te", "Zn", "Zn", "Zn", "Zn", "Te", "Te", "Te", "Te", "Zn", "Zn", "Zn", "Zn", "Zn", "Zn", "Te", "Zn", "Zn", "Te", "Te", "Te", "Zn", "Te", "Te", "Zn", "Te", "Te", "Ca", "Ca", "Ca", "Zn", "Ca", "Te", "Zn", "Ca", "Te", "Te", "Ca", "Te", "Zn", "Zn", "Ca", "Ca", "Ca", "Ca", "Ca", "Ca", "Si", "Si", "Si", "Si", "Si", "Si", "Si", "Si", "Si", "Si", "Si", "Si", "Ca", "Ca", "Ca", "Ca", "Ca", "Ca", "Ca", "Ca", "Ca", "Ca", "Ca", "Ca", "Si", "Si", "Si", "Si", "Si", "Si"], "cartesian_positions_angstrom": [[-6.896, 9.865, -17.272], [-3.37, 6.76, -17.296], [0.254, 3.759, -17.325], [2.392, 6.827, -17.249], [-5.504, 3.7, -17.209], [-9.11, 6.76, -17.214], [-2.596, 3.738, -16.426], [-11.985, 6.827, -16.37], [-9.826, 9.876, -16.344], [-4.061, 9.788, -16.207], [-0.511, 6.75, -16.304], [-6.232, 6.673, -16.192], [-7.412, 9.006, -14.856], [0.435, 3.527, -14.814], [-8.498, 11.41, -13.891], [-1.667, 5.186, -13.741], [-7.559, 5.123, -13.543], [-5.246, 7.917, -13.02], [-4.619, 4.506, -12.838], [1.91, 4.789, -12.308], [-3.088, 9.038, -12.061], [-3.217, 1.702, -11.974], [-0.13, 1.8, -12.245], [-6.121, 10.913, -11.986], [-10.036, 7.904, -11.856], [-1.619, 6.517, -10.959], [-7.248, 6.916, -10.787], [-8.706, 11.121, -9.934], [-6.458, 3.253, -9.864], [-4.284, 4.889, -9.742], [-2.436, 2.923, -9.733], [-0.005, 4.201, -9.722], [-10.399, 9.129, -9.568], [-8.714, 4.523, -9.476], [-2.088, 7.672, -7.686], [-6.5, 7.783, -7.681], [-0.01, 6.004, -7.596], [-2.232, 1.484, -7.545], [0.005, 0.007, -7.598], [-10.756, 7.628, -7.482], [-4.384, 6.28, -7.452], [-8.537, 6.179, -7.452], [-8.647, 4.586, -5.405], [-4.324, 4.586, -5.405], [-8.647, 10.701, -5.405], [0.0, 4.586, -5.405], [-6.486, 9.172, -5.405], [-6.486, 3.057, -5.405], [2.162, 3.057, -5.405], [-2.162, 3.057, -5.405], [-6.486, 7.643, -3.243], [-2.162, 7.643, -3.243], [-10.809, 7.643, -3.243], [-2.162, 1.529, -3.243], [-8.647, 6.115, -3.243], [-4.324, 6.115, -3.243], [-12.971, 6.115, -3.243], [0.0, 6.115, -3.243], [-8.647, 4.586, -1.081], [-4.324, 4.586, -1.081], [-8.647, 10.701, -1.081], [0.0, 4.586, -1.081], [-6.486, 9.172, -1.081], [-6.486, 3.057, -1.081], [-10.809, 9.172, -1.081], [-2.162, 3.057, -1.081], [-6.486, 7.643, 1.081], [-2.162, 7.643, 1.081], [-10.809, 7.643, 1.081], [-2.162, 1.529, 1.081], [-8.647, 6.115, 1.081], [-4.324, 6.115, 1.081], [-12.971, 6.115, 1.081], [0.0, 6.115, 1.081], [-8.647, 4.586, 3.243], [-4.324, 4.586, 3.243], [-8.647, 10.701, 3.243], [0.0, 4.586, 3.243], [-6.486, 9.172, 3.243], [-6.486, 3.057, 3.243], [-10.809, 9.172, 3.243], [-2.162, 3.057, 3.243], [-6.486, 7.643, 5.405], [-2.162, 7.643, 5.405], [-10.809, 7.643, 5.405], [-2.162, 1.529, 5.405], [-8.647, 6.115, 5.405], [-4.324, 6.115, 5.405], [-12.971, 6.115, 5.405], [0.0, 6.115, 5.405], [-10.796, 9.187, 7.525], [-2.343, 3.041, 7.505], [-8.647, 10.714, 7.496], [-6.488, 3.071, 7.57], [-6.444, 9.185, 7.573], [-8.63, 4.622, 7.575], [-0.077, 4.532, 7.54], [-4.378, 4.667, 7.677], [-0.122, 6.548, 9.158], [-10.908, 7.858, 9.803], [-2.194, 1.562, 9.746], [-8.382, 12.077, 9.799], [-2.23, 7.783, 9.903], [-6.322, 8.097, 10.011], [-8.502, 5.999, 10.363], [-3.072, 4.817, 10.639], [2.21, 4.613, 11.135], [-7.601, 10.187, 11.144], [-0.26, 7.703, 12.389], [-0.552, 4.559, 12.481], [-5.416, 4.561, 12.755], [-11.739, 7.469, 13.096], [-9.836, 4.893, 12.924], [-8.983, 8.909, 13.119], [-5.829, 7.83, 13.165], [2.563, 6.834, 13.294], [-7.381, 4.753, 14.202], [-8.974, 11.163, 14.589], [0.743, 4.984, 15.539], [-4.854, 4.729, 15.728], [-2.72, 7.892, 15.841], [-1.38, 1.849, 16.017], [-6.357, 10.902, 15.903], [-8.568, 7.8, 15.926], [-11.451, 7.847, 16.58], [-5.643, 7.867, 16.526], [-7.789, 4.784, 16.69], [0.082, 7.899, 16.761], [-2.036, 4.858, 16.739], [-9.366, 10.928, 16.905], [-0.994, 6.374, 18.243], [-4.597, 9.349, 18.12], [-12.494, 6.385, 18.195], [-3.127, 3.323, 18.21], [-6.713, 6.375, 18.086], [-10.344, 9.235, 18.231], [-6.028, 3.303, 18.906], [-9.618, 6.302, 18.935], [-0.234, 3.326, 18.959], [-3.864, 6.346, 18.902], [-7.477, 9.406, 18.945], [1.888, 6.351, 18.938], [-0.972, 6.34, 21.372], [-4.597, 9.38, 21.31], [-12.521, 6.36, 21.381], [-3.13, 3.279, 21.346], [-6.744, 6.35, 21.296], [-10.365, 9.402, 21.378], [-6.051, 3.289, 22.013], [-9.625, 6.261, 22.044], [-0.254, 3.267, 22.103], [-3.868, 6.385, 22.013], [-7.463, 9.383, 22.06], [1.906, 6.38, 21.975]]}}], "notes_on_the_results": {"notes": ["in cells 1 and 2 the two interfaces together are rich in the semiconductor's anions, as the search could choose among a face's endings and add atoms; a real contact with fewer to draw on could have another barrier", "in all of its cells the two crystals have mixed, so the interface isn't abrupt: the barrier there is that of the mixed layer found, and not of the contact's own crystal and face, and the interface energy includes the heat of that reaction, as far as this thin cell and short search let it go", "the search could add or remove atoms at the chemical potentials given, as if from a reservoir, and the interface energy includes what that gained; had the two crystals been their only source, with pure elements left over, the same cells would give −0.19 J/m², or less if those elements reacted in turn", "the calculated gap is 0.2 to 0.4 eV narrower than the measured one"]}, "run_times": ["structure search with the learned potential PET-MAD, 6 runs (121 to 154 atoms): 676 to 1,534 s each on 16 vCPUs (AMD EPYC).", "r²SCAN relaxation in our DFT code, 2 runs (152 to 154 atoms): 350 to 815 s each on 16 vCPUs (AMD EPYC).", "r²SCAN single point in our DFT code (152 atoms): 174 s on 60 vCPUs (AMD EPYC).", "r²SCAN single point in our DFT code (154 atoms): 119 s on 60 vCPUs (AMD EPYC)."]}